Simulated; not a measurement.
{"formula": "Rh5In2As", "space_group": "Pbam", "property": "relaxed structure and formation energy", "method": {"name": "r²SCAN", "program": "dft", "known_error": "On alloys and other crystals with few anions or none in our tests, it missed measured formation enthalpies by 0.05 eV per atom and volumes by 1.5% on average. Its competing phases and elements may have used any of our builds. Put on one zero, their energies agreed within 0.13 meV per atom in nine of ten, but about one magnetic run in fifty ended in another state."}, "notes": ["A learned potential took the relaxation's first steps, and DFT finished it. No distortion of lower symmetry was looked for, except any that an order of spins or orbitals brings, so the crystal may be unstable against one.", "The hull is built from a list of measured and predicted phases of these elements, in the same method. Most of those were relaxed by a learned potential and then loosely by DFT, which in a few left the potential's cell as it was.", "In our tests the cohesive energies of 22 transition metals missed by 0.4 eV per atom on average, and a compound carries its elements' errors in proportion.", "The states at the Fermi level are averaged over about 0.1 eV.", "A label such as Rh1 counts that element's sites, in the structure's order.", "Our list of phases has no other structure of this formula, so none was compared."], "structure": {"cell": {"a": 5.537, "b": 10.536, "c": 4.198}, "sites": [["Rh", "2a", 0, 0, 0], ["Rh", "4g", 0.1079, 0.2732, 0], ["Rh", "4h", 0.1628, 0.5991, 0.5], ["In", "4h", 0.1338, 0.8534, 0.5], ["As", "2c", 0, 0.5, 0]], "relaxed_in": "r²SCAN", "before_relaxation": {"source": "a guess, made by putting other elements into another crystal's structure, and relaxing or resizing it with learned potentials", "space_group": "Pbam", "cell": {"a": 5.607, "b": 10.549, "c": 4.168}, "sites": [["Rh", "2a", 0, 0, 0], ["Rh", "4g", 0.1078, 0.2748, 0], ["Rh", "4h", 0.1636, 0.5972, 0.5], ["In", "4h", 0.1281, 0.8511, 0.5], ["As", "2c", 0, 0.5, 0]]}}, "values": {"formation_energy_eV_per_atom": -0.384, "energy_above_hull_meV_per_atom": 71, "cohesive_energy_eV_per_atom": 4.74, "band_gap_eV": 0.0, "states_at_fermi_level_per_eV_per_atom": 0.74, "unenhanced_sommerfeld_coefficient_mJ_per_K2_per_mol_of_atoms": 1.74, "density_g_per_cm3": 11.11, "volume_Å3_per_atom": 15.31, "magnetic_order": "none", "dimensions_of_bonding": 3, "is_polar": false, "nearest_neighbours_Å": {"Rh–As": 2.46, "Rh–In": 2.66}, "neighbours": {"Rh1": "4 In at 2.71 Å, 2 As at 2.77 Å and 6 Rh (2 at 2.94 and 4 at 3.00 Å)", "Rh2": "1 As at 2.46 Å, 4 In (2 at 2.68 and 2 at 2.82 Å) and 7 Rh at 2.81 to 3.06 Å", "Rh3": "2 As at 2.51 Å, 4 In at 2.66 to 2.97 Å and 7 Rh at 2.76 to 3.06 Å", "In": "10 Rh at 2.66 to 2.97 Å", "As": "8 Rh (2 at 2.46, 4 at 2.51 and 2 at 2.77 Å)"}, "shortest_distances_of_other_pairs_Å": {"In–In": 3.43}, "lowest_mixture_of_other_formulas": [{"formula": "RhIn", "space_group": "Pm-3m", "share_of_atoms": 0.5, "formation_energy_eV_per_atom": -0.515, "structure_is_from": "the Materials Project"}, {"formula": "Rh2As", "space_group": "Fm-3m", "share_of_atoms": 0.375, "formation_energy_eV_per_atom": -0.525, "structure_is_from": "the Materials Project"}, {"formula": "Rh", "share_of_atoms": 0.125}], "energy_above_that_mixture_meV_per_atom": 71}, "notes_on_the_results": {"notes": ["The formation energy is relative to fcc Rh, tetragonal In and black As (not its usual form).", "The relaxed crystal is itself among the listed phases, one built by analogy with a form of Rh₅Ga₂As.", "Weak moments appear on a coarse mesh of k-points, but not on the finest."]}, "run_times": {"relaxation_and_ground_state": ["The learned potential PET-MAD, first guess at the structure, which DFT may not use (16 atoms): 10 s on 4 vCPUs (Intel Xeon).", "r²SCAN single point, 2 runs (16 atoms): 17 s (140 k-points, light settings) and 32 s (40 k-points, spin-polarised) on 4 vCPUs.", "r²SCAN single point, 13 runs (spin-polarised): from 9 s (16 atoms, 140 k-points, light settings) to 73 s (16 atoms, 378 k-points) on 16 vCPUs (Intel Xeon), summing to 5.3 min.", "r²SCAN relaxation (16 atoms, 168 k-points, spin-polarised, 5 steps): 46 s on 16 vCPUs (Intel Xeon).", "r²SCAN single point with band energies (16 atoms, 192 k-points, bands at 183 k-points): 27 s on 16 vCPUs (Intel Xeon).", "Together these used 1.8 vCPU-hours."]}}